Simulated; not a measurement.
{"formula": "LaRhO3", "space_group": "Pnma", "property": "point defect", "of": {"defect": "interstitial La"}, "method": {"name": "HSE06 supercell at one k-point, with the atoms held where r²SCAN left them after a search in PBEsol, and corrected for its size", "program": "VASP 6.6.1, with our DFT code for the band gap and the permittivities, and pydefect 0.10.1 for the correction", "known_error": "This sort of defect wasn't checked systematically, but donors' levels deeper than 0.1 eV were 0.3 eV from measured ones on average, and anion vacancies' 0.5 eV."}, "notes": ["Charges from +3 to +1 were calculated, in a supercell of 80 atoms whose images lie 11.0 Å apart. There, at one mean-value k-point, away from Γ, VASP relaxed seven defect structures with PBEsol, and then, with r²SCAN, the best at each charge that the defect held. A relaxation stops, often at its first step in the second functional, once it is predicted to gain under 4 meV more in the first or 8 meV in the second, and that gain is counted. One that runs out of steps may have up to 50 meV left. The size correction (after Kumagai and Oba) uses a static permittivity of 21 to 22 by axis.", "Where La has a partly filled d or f shell, its levels are less sure, since its structures and spins come from semilocal functionals, and a hybrid too can misplace such a shell.", "Each charge's spin was chosen at a k-point that splits degenerate levels, and in PBEsol unless another came close there, so a higher one may be the true one. Only its likeliest places were calculated, so a lower one may have been missed. Only the nearest neighbours are listed, so longer bonds may be left out."], "caution": "Some of these results are doubtful; see the notes after them.", "structure": {"cell": {"a": 5.751, "b": 7.904, "c": 5.516}, "sites": [["La", "4c", 0.0616, 0.25, 0.4843], ["Rh", "4a", 0, 0, 0], ["O", "4c", 0.4759, 0.25, 0.5966], ["O", "8d", 0.2004, 0.5493, 0.6951]], "relaxed_in": "r²SCAN", "starting_structure": "a measured one from the Crystallography Open Database"}, "values": {"host_band_gap_eV": 2.13, "stable_charges": null, "transition_levels": [{"charges": "+3/+2", "above_valence_band_eV": 1.6, "below_conduction_band_eV": 0.54}, {"charges": "+2/+1", "above_valence_band_eV": null, "below_conduction_band_eV": null}, {"charges": "+1/0", "above_valence_band_eV": null, "below_conduction_band_eV": null}]}, "ground_state": {"method": "r²SCAN", "program": "our DFT code", "energy_above_hull_meV_per_atom": 0, "magnetic_order": "none"}, "notes_on_the_results": {"notes": ["VASP then ran HSE06 on two of the defect's structures and on the perfect cell, with the atoms held. Those are the states that were stable in r²SCAN or might become so, with any other spin that lay lowest in PBEsol but that neither of the two could hold, and the hybrid hasn't tested any other charge. The valence-band top is the perfect cell's highest level, moved by r²SCAN's step from its k-point to the true top, and the gap of 2.1 eV is HSE06's by our DFT code.", "As the Fermi level rises through the gap, the defect's charge seems to go from +3 to +2, then +1, then 0. (+3/+2) lies 1.60 eV above the valence-band top and 0.54 eV below the conduction-band bottom. (+2/+1) isn't settled: at a charge of +1, a further electron may well be held like the one before it, but this method can't show by how much. (+1/0) isn't settled: at a charge of +1, a further electron may well be held like the one before it, but this method can't show by how much. It isn't known whether the defect can turn negative.", "Counting from the valence-band top, the study from r²SCAN's energies, in the same gap, has (+3/+2) at 1.64 eV; (+2/+1) not settled; (+1/0) not settled. That study's energy at a charge of +2 isn't plain r²SCAN's, whose self-interaction tends to spread a carrier. The trapped electron's energy is taken from its orbital, as calculated in the same structure without that carrier. Not all of that study's levels are settled.", "At a charge of +3, it has 6 O at 2.25 to 2.48 Å and 1 La at 2.72 Å, and one La atom has moved 1.1 Å away from it. At a charge of +2, with one unpaired electron and 56% of the atoms' spin on one Rh, it has 6 O at 2.26 to 2.50 Å and 1 La at 2.73 Å, and one La atom has moved 1.1 Å away from it.", "At a charge of +2, HSE06 leaves a force of 0.7 eV/Å, net of any in the perfect cell, on an atom, so that state might gain up to some tenths of an eV by relaxing. With self-interaction taken out, the study in r²SCAN traps an electron 0.49 eV from the conduction-band bottom, at a charge of +2. Methods can differ by half an eV or more on such a carrier, even on one structure.", "The remaining notes are on the crystal's structure and ground state.", "Learned potentials relaxed some other structures of this formula and put them higher, and DFT didn't calculate them, so one may still be lower.", "In our tests on compounds of Rh, Ir, Pd, Pt or Au with oxygen or a halogen, so narrow a gap in r²SCAN was typically 45 to 65% narrower than HSE06's, which may itself be too wide."]}, "run_times": {"this_property": ["Our DFT code, r²SCAN single point (20 atoms, 36 k-points): 9 s on 4 vCPUs (AMD EPYC).", "Our DFT code, HSE06 single point with band energies (20 atoms, 64 k-points, bands at 1 k-point): 3.4 min on 16 vCPUs (AMD EPYC).", "Our DFT code, r²SCAN single point with band energies (20 atoms, 90 k-points, bands at 4 k-points): 16 s on 4 vCPUs (AMD EPYC).", "Our DFT code, r²SCAN DFPT Γ-point phonons, permittivity and Born charges with their ground state (20 atoms, 96 k-points, further k-points of its own for the field's response): 2.0 min on 16 vCPUs (AMD EPYC).", "pydefect, finite-size charge corrections, 15 runs: 2 to 5 s each on 4 vCPUs (AMD EPYC), summing to 43 s.", "Its runs, timed or not, include those on the perfect crystal, and the semilocal search for the defect's structures."]}}